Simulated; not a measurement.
{"formula": "HfAuZn2", "space_group": "F-43m", "property": "relaxed structure and formation energy", "method": {"name": "r²SCAN", "program": "our DFT code", "known_error": "On alloys and other crystals with few anions or none in our tests, it missed measured formation enthalpies by 0.05 eV per atom and volumes by 1.5% on average. Its competing phases and elements may have used any of our builds. Put on one zero, their energies agreed within 0.13 meV per atom in nine of ten, but about one magnetic run in fifty ended in another state."}, "notes": ["A learned potential took the relaxation's first steps, and DFT finished it. No distortion of lower symmetry was looked for, except any that an order of spins or orbitals brings, so the crystal may be unstable against one.", "The values with spin–orbit coupling rest on a further run, with no atom moved. All the others leave it out. In our tests on six compounds, our DFT code and VASP differed by 0.01 eV per atom on average in the coupling's effect on the formation energy.", "The hull is built from a list of measured and predicted phases of these elements, in the same method. Most of those were relaxed by a learned potential and then loosely by DFT, which in a few left the potential's cell as it was.", "In our tests the cohesive energies of 22 transition metals missed by 0.4 eV per atom on average, and a compound carries its elements' errors in proportion.", "The states at the Fermi level are averaged over about 0.1 eV.", "A label such as Zn1 counts that element's sites, in the structure's order.", "The formation energy is relative to hcp Hf, fcc Au and hcp Zn.", "Our list of phases has no other structure of this formula, so none was compared."], "values": {"formation_energy_eV_per_atom": -0.305, "energy_above_hull_meV_per_atom": 64, "cohesive_energy_eV_per_atom": 3.49, "band_gap_eV": 0.0, "states_at_fermi_level_per_eV_per_atom": 0.3, "unenhanced_sommerfeld_coefficient_mJ_per_K2_per_mol_of_atoms": 0.7, "density_g_per_cm3": 12.64, "volume_Å3_per_atom": 16.63, "magnetic_order": "none", "formation_energy_with_spin_orbit_eV_per_atom": -0.325, "band_gap_with_spin_orbit_eV": 0.0, "states_at_fermi_level_with_spin_orbit_per_eV_per_atom": 0.3, "dimensions_of_bonding": 3, "is_polar": false, "nearest_neighbours_Å": {"Au–Zn": 2.79, "Hf–Au": 2.79, "Hf–Zn": 2.79}, "neighbours": {"Hf": "10 Zn (4 at 2.79 and 6 at 3.22 Å) and 4 Au at 2.79 Å", "Au": "4 Hf at 2.79 Å and 10 Zn (4 at 2.79 and 6 at 3.22 Å)", "Zn1": "4 Au at 2.79 Å, 4 Zn at 2.79 Å and 6 Hf at 3.22 Å", "Zn2": "4 Hf at 2.79 Å, 4 Zn at 2.79 Å and 6 Au at 3.22 Å"}, "lowest_mixture_of_other_formulas": [{"formula": "HfAuZn", "space_group": "P-62m", "share_of_atoms": 0.673, "formation_energy_eV_per_atom": -0.469, "structure_is_from": "OQMD"}, {"formula": "Hf5Zn39", "space_group": "C2/m", "share_of_atoms": 0.225, "formation_energy_eV_per_atom": -0.155, "structure_is_by_analogy": true}, {"formula": "AuZn3", "space_group": "Pm-3n", "share_of_atoms": 0.102, "formation_energy_eV_per_atom": -0.18, "structure_is_from": "the Materials Project"}], "energy_above_that_mixture_meV_per_atom": 64}, "structure": {"cell": {"a": 6.432}, "sites": [["Hf", "4a", 0, 0, 0], ["Au", "4c", 0.25, 0.25, 0.25], ["Zn", "4b", 0.5, 0.5, 0.5], ["Zn", "4d", 0.75, 0.75, 0.75]], "relaxed_in": "r²SCAN", "before_relaxation": {"source": "a calculated one from the Open Quantum Materials Database", "space_group": "F-43m", "cell": {"a": 6.478}, "sites": [["Hf", "4a", 0, 0, 0], ["Au", "4c", 0.25, 0.25, 0.25], ["Zn", "4b", 0.5, 0.5, 0.5], ["Zn", "4d", 0.75, 0.75, 0.75]]}}, "notes_on_the_results": {"notes": ["No lower state came from starting with parallel spins."]}, "run_times": {"relaxation_and_ground_state": ["The learned potential PET-MAD, first guess at the structure, which DFT may not use (4 atoms): 11 s on 4 vCPUs (AMD EPYC).", "Our DFT code, r²SCAN single point, 4 runs (4 atoms): from 3 s (8×8×8 k-mesh, light settings) to 6 s (8×8×8 k-mesh, spin-polarised, light settings) on 4 vCPUs, summing to 17 s.", "Our DFT code, r²SCAN relaxation, 2 runs (4 atoms, 4 steps): 9 s (8×8×8 k-mesh) and 12 s (15×15×15 k-mesh) on 4 vCPUs.", "Our DFT code, r²SCAN single point with band energies (4 atoms, 9×9×9 k-mesh, bands at 132 k-points): 6 s on 4 vCPUs (AMD EPYC).", "Our DFT code, r²SCAN single point with density of states (4 atoms, 13×13×13 k-mesh): 7 s on 4 vCPUs (AMD EPYC).", "Our DFT code, r²SCAN+SOC single point with density of states (4 atoms, 13×13×13 k-mesh): 18 s on 16 vCPUs (Intel Xeon).", "Together these used 8.9 vCPU-minutes."]}}